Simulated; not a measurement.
{"formula": "LiNH2", "space_group": "I-4", "property": "electronic permittivity and Born charges", "method": {"name": "HSE06 perturbation theory, with the ions held, on the structure from r²SCAN", "program": "dft", "known_error": "In our tests of HSE06 on 19 crystals without moments, the electronic permittivity was typically 2% from the measured one, and at worst 35% too low, but no tested crystal was molecular or hydrogen-bonded."}, "notes": ["The indices and the reflectance, at normal incidence, hold well below the gap and above the vibrations, and the polarisability is by Clausius and Mossotti's relation. A single permittivity is a mean over directions, and the single index and the reflectance follow from the mean electronic permittivity. The principal indices are listed lowest first, and the birefringence is their spread.", "Tensors have x along a and y in the plane of a and b, and a Born tensor is that of the atom at its site's listed position, with a row for each direction of the field. An element's sites are numbered in the structure's order.", "The structure's stability wasn't tested in HSE06.", "The remaining notes are on the crystal's structure and ground state.", "The gap in r²SCAN is typically 20 to 30% too narrow, by our tests."], "caution": "The crystal's structure or ground state is in some doubt; see the notes after the results.", "structure": {"cell": {"a": 4.942, "c": 10.257}, "sites": [["Li", "2a", 0, 0, 0], ["Li", "2c", 0, 0.5, 0.25], ["Li", "4e", 0, 0, 0.2435], ["N", "8g", 0.2309, 0.255, 0.1341], ["H", "8g", 0.0836, 0.3325, 0.6248], ["H", "8g", 0.1099, 0.7292, 0.4412]], "relaxed_in": "r²SCAN", "starting_structure": "a measured one, of the deuterated compound, from the Crystallography Open Database"}, "values": {"electronic_permittivity": 2.53, "refractive_index": 1.59, "principal_refractive_indices": [1.588, 1.588, 1.598], "birefringence": 0.01, "reflectance_below_the_gap": 0.052, "electronic_polarisability_Å3_per_formula_unit": 2.53, "electronic_permittivity_tensor": [[2.52, 0, 0], [0, 2.52, 0], [0, 0, 2.55]], "born_charges_e": [{"site": "Li1", "mean": 0.92, "tensor": [[0.91, 0.01, 0], [-0.01, 0.91, 0], [0, 0, 0.94]]}, {"site": "Li2", "mean": 0.93, "tensor": [[0.94, -0.01, 0], [0.01, 0.94, 0], [0, 0, 0.92]]}, {"site": "Li3", "mean": 0.92, "tensor": [[0.9, 0.03, 0], [0.03, 0.94, 0], [0, 0, 0.92]]}, {"site": "N", "mean": -1.22, "tensor": [[-1.1, -0.14, -0.06], [-0.18, -1.33, -0.24], [-0.08, -0.21, -1.23]]}, {"site": "H1", "mean": 0.14, "tensor": [[-0.08, 0.07, -0.08], [0.12, 0.27, -0.02], [-0.09, -0.02, 0.23]]}, {"site": "H2", "mean": 0.15, "tensor": [[0.16, 0.01, 0.15], [-0.01, 0.22, -0.06], [0.14, -0.07, 0.07]]}]}, "ground_state": {"method": "r²SCAN", "program": "dft", "energy_above_hull_meV_per_atom": 0, "magnetic_order": "none"}, "notes_on_the_results": {"notes": ["The remaining notes are on the crystal's structure and ground state.", "Only estimates put some other structures of this formula higher, so one may still be lower. They rest partly on a stored DFT result in the DFT code's r²SCAN+rVV10, shifted by a fit to the scale of the DFT code's r²SCAN, and partly on structures that a learned potential relaxed, and DFT didn't."]}, "run_times": {"this_property": ["HSE06 single point (16 atoms, 3×3×3 k-mesh): 6 s on 16 vCPUs (AMD EPYC).", "HSE06 DFPT permittivity and Born charges with their ground state (16 atoms, 3×3×3 k-mesh, further k-points of its own for the field's response): 17 s on 16 vCPUs (AMD EPYC).", "Together these used 6.1 vCPU-minutes."]}}